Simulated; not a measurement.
{"formula": "CaLa8Ru4", "space_group": "C2/m", "property": "plasma frequency and Fermi velocity", "method": {"name": "r²SCAN", "program": "The DFT code and BoltzTraP2 26.3.1", "known_error": "In our tests on 28 metals, its plasma frequencies missed the measured ones by 13% in the median and were mostly too high, most of all in the magnets Fe and FeSn, at 1.7 and 2.6 times the measured."}, "notes": ["BoltzTraP2 interpolated the bands from 1031 irreducible k-points. The sums over the Fermi surface are at 300 K, without spin–orbit coupling. The plasma frequency is Drude's, unscreened. All electrons are taken to have one mean free path λ, which isn't calculated. Correlations that make electrons heavier are left out."], "structure": {"cell": {"a": 19.313, "b": 4.293, "c": 13.851, "beta": 132.89}, "sites": [["Ca", "2a", 0, 0, 0], ["La", "4i", 0.041, 0, 0.6989], ["La", "4i", 0.3054, 0, 0.9541], ["La", "4i", 0.3238, 0, 0.3825], ["La", "4i", 0.37, 0, 0.6874], ["Ru", "4i", 0.1726, 0, 0.4664], ["Ru", "4i", 0.3354, 0, 0.1912]], "relaxed_in": "r²SCAN", "starting_structure": "a calculated one from the Alexandria database"}, "values": {"plasma_frequency_eV": 1.73, "rms_fermi_velocity_1e5_m_per_s": 2.21, "resistivity_times_mean_free_path_1e-16_ohm_m2": 38.9, "lowest_plasma_frequency_eV": 1.48, "highest_plasma_frequency_eV": 1.89, "resistivity_times_mean_free_path_along_best_axis_1e-16_ohm_m2": 33.3, "resistivity_times_mean_free_path_along_worst_axis_1e-16_ohm_m2": 52.0}, "ground_state": {"method": "r²SCAN", "program": "dft", "energy_above_hull_meV_per_atom": 67, "magnetic_order": "none"}, "notes_on_the_results": {"notes": ["The plasma frequency is 1.89 eV along b, 1.80 along a and 1.48 normal to the ab plane, with a root mean square of 1.73. On their own k-mesh, these sums have 0.76 states per eV and atom at the Fermi level.", "The resistivity times λ is 33.3 × 10⁻¹⁶ Ω m² along b, 35.8 along a and 52.0 normal to the ab plane, with a harmonic mean of 38.9."]}, "run_times": {"this_property": ["r²SCAN single point with band energies, 7 runs (13 atoms, 120 k-points): from 21 s (bands at 60 k-points) to 91 s (bands at 1,031 k-points) on 16 vCPUs (AMD EPYC), summing to 5.5 min.", "BoltzTraP2, band interpolation and Boltzmann transport, 4 runs (13 atoms, 8 bands): from 2 s (60 irreducible k-points) to 5 s (1,031 irreducible k-points) on 4 vCPUs (Intel Xeon), summing to 12 s.", "Together these used 89 vCPU-minutes."]}}